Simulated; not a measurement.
{"formula": "Nb5Ge3", "space_group": "I4/mcm", "property": "a calculation that gave no result", "of": "relaxed structure and ground state", "method": {"name": "OFR2", "program": "VASP 6.6.1", "in_general": "The crystal is relaxed with density functional theory in VASP, a plane-wave PAW code, using OFR2, a meta-GGA functional that takes the density's Laplacian in place of the orbitals' kinetic energy, with spin. DFT starts from a learned potential's guess (PET-MAD or PET-OMat) where that lies near the starting structure, and from the starting structure too where the guess goes far. A few collinear magnetic orders are tried wherever a moment survives, and the relaxation keeps the starting symmetry unless such an order lowers it. All this is at 0 K, for perfectly ordered crystals, without zero-point energy, spin–orbit coupling, a Hubbard U or long-range dispersion forces. VASP gives the energies, forces and stresses, and our own optimiser moves the atoms and the cell, with the stress corrected for the finite cutoff. In our tests 14 of 17 magnets with up to four atoms gave a result, for 4 to 38 core-hours each, and most larger ones hadn't after three hours on 16 CPUs. Its stress missed its energy's slope by enough to move the volumes of elemental H, Mn and Fe by 4 to 5%, and its forces on Zr were noisy by up to 0.08 eV/Å. Two elements that it doesn't take here converged in it to energies that seem too low by over 0.1 eV per atom, and a compound could do the same."}, "notes": ["Its times may leave out other runs that it had begun."], "structure": {"relaxed_in": null, "starting_structure": "a calculated one from the Materials Project", "before_relaxation": {"space_group": "I4/mcm", "cell": {"a": 10.213, "c": 5.162}, "sites": [["Nb", "4b", 0, 0.5, 0.25], ["Nb", "16k", 0.0757, 0.2223, 0], ["Ge", "4a", 0, 0, 0.25], ["Ge", "8h", 0.1652, 0.6652, 0]]}}, "notes_on_the_results": {"notes": ["The electrons did not reach self-consistency."]}, "run_times": {"this_calculation": ["VASP, OFR2 single point, with its SCF unconverged, 2 runs (16 atoms, 24 k-points, spin-polarised, light settings): 72 to 74 min each on 4 vCPUs (AMD EPYC).", "VASP, check of an input that wasn't run, unfinished: 2 s on 4 vCPUs (AMD EPYC).", "Together these used 9.7 vCPU-hours."]}}